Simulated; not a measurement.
{"property": "capture of carriers at a defect's level", "host": "Hf₀.₅Zr₀.₅O₂ in hafnia's polar orthorhombic form, with Hf and Zr in alternate (001) planes", "formula": "HfZrO4", "space_group": "Pc", "defect": "Al on a site of Hf next to F on a site of O", "symbol": "Al_Hf–F_O", "level": "(0/-1)", "lies_on": "site 2 of O's 4 kinds (2 Hf and 1 Zr at a mean 2.11 Å in the crystal)", "series": ["Capture at the levels of Al_Hf–F_O in Hf₀.₅Zr₀.₅O₂ in hafnia's polar orthorhombic form, with Hf and Zr in alternate (001) planes", "Capture at the (0/-1) level of Al_Hf in Hf₀.₅Zr₀.₅O₂ in hafnia's polar orthorhombic form, with Hf and Zr in alternate (001) planes, alone and with a neighbouring defect", "Capture at the (0/-1) level of F_O in Hf₀.₅Zr₀.₅O₂ in hafnia's polar orthorhombic form, with Hf and Zr in alternate (001) planes, alone and with a neighbouring defect"], "method": "Every value is calculated by DFT, and not measured, in our plane-wave PAW DFT code. Each is under its method's name: the screened hybrid HSE06; DD-r²SCAN, which is r²SCAN with a share of 1/ε∞ = 0.205 of unscreened exact exchange; the middle-range hybrid HISS; or plain r²SCAN, whose gap is too narrow. The cell has 144 sites, on r²SCAN's lattice, with one mean-value k-point and smooth cutoffs centred on 510 eV (HSE06 and HISS) and 570 eV (DD-r²SCAN and r²SCAN). Each charge's start came from a search of many sites, shapes and spins in r²SCAN and HSE06, on an earlier build. HSE06 relaxed those starts. To find two states that a downhill path joins, one charge's structure is then given the other charge and relaxed. Each method relaxed both states at those spins, and followed each along the line through the minima, with closed shells kept unpolarised. Lower electronic states were searched for at both minima's structures, and not at the other points. The points take a looser SCF tolerance than the default, which moved a test's energy by under 0.2 meV. Where the carrier leaves its orbital on the defect, the difference of the two curves is extended as a straight line. Levels have Kumagai and Oba's correction (Phys. Rev. B 89, 195205), and count from that method's own band edges. The ions beyond the cell are added, as a second vibration that a point charge displaces, to the relaxation energies, Huang–Rhys factors, light, barriers and cross-sections. Cross-sections follow Alkauskas, Yan and Van de Walle (Phys. Rev. B 90, 075202), on each method's anharmonic curves. All take HSE06's electron–phonon coupling with the bands within 26 meV of the edge, uncorrected for the cell's charge, and a point charge's Sommerfeld factor at HSE06's harmonic mean mass. That analysis is by our own code. There is no spin–orbit coupling, dispersion term, vibrational entropy or narrowing of the gap by vibrations.", "lab_check": {"result": "This kind missed most of the marks that were set before it was compared with measurements. Only its levels passed. The figures are HSE06's, mostly for Si, Ge and GaN, and no gate oxide or silicon nitride was checked.", "levels": "Passed in HSE06 and DD-r²SCAN, and missed in the other two. 55 of 57 were found, and missed by 0.13 eV on average (10% of the gap), and by up to 0.67. DD-r²SCAN's missed by 0.13, HISS's by 0.18 and r²SCAN's by 0.28. Differences within a host missed by 0.14 eV, which is 90% of their mean size, though those over 0.2 eV had the right sign in 93% of pairs. The only three in oxides (Ga₂O₃ and ZnO) were all about 0.4 eV too shallow (34 to 71% of their depth). HSE06's gaps of GaN and AlN are 8% too narrow, and the other hybrids' 5 to 16% too wide. Oxides' gaps may be further off.", "relaxation_energies": "Missed. 20 were too large by 0.17 eV on average (53% of the measured mean), as an offset and not a factor, and the other hybrids' were larger still. In GaN about 0.07 eV of that comes from how the measured ones are defined. Changes within a host were good to 28%, and those over 0.1 eV had the right sign in 96% of pairs. Ten phonon energies were 37% too low, largely as they leave out the ions beyond the cell.", "light": "Missed. All 16 energies were too low, by 0.45 eV on average (17%; DD-r²SCAN's missed by 12% and HISS's by 11%) and by up to 1.3 in ZnO, though changes over 0.2 eV within a host all had the right sign. Ten widths in GaN were within 11% on average, but their order was unreliable.", "cross_sections": "Missed badly. 30 of 44 got a value. The 16 that release under three times their relaxation energy were off by a median factor of 10, and by up to 10⁵. The other 14 were off by a median factor of about 6,000, and by up to 10¹⁰ or more, nearly all too low, as were all 7 at attractive centres.", "barriers": "Missed. The cross-sections' own had a value for only 11, which missed by 0.02 eV on average, or as much as their size. Of the 16 classical barriers on the curves, 8 were under 0.1 eV, and the rest were 0.12 to 2.3 eV. So a high barrier or a small cross-section here doesn't show that the real capture is slow."}, "known_error": "A random sample, of 69 levels of 25 defects, was repeated in HSE06 in a cell about twice as large, at one k-point. In gaps over 2 eV the levels moved by 0.3% of the gap on average, the relaxation energies by 1.5% of their mean and the barriers by 5% of theirs. In narrower gaps those were 1.3%, 7% and 27%, the last mostly in a few cases. Cross-sections typically moved under twofold, but at worst by over 10⁵ (in Ge). By the later, fuller set of those repeats, about one in nine distances between the minima, and one in seven Huang–Rhys factors, moved by 10% or more. Searching 26 crossings in all coordinates changed their barriers by about 20% of their mean, and lowered 5 by over 0.1 eV. In a small cell, VASP's HSE06 repeated 172 sums of the two relaxation energies to 0.3% of their mean in the wider gaps, and to 0.5% in the narrower. In one more it ended in another electronic state, and was 55% higher. A barrier that rests on an extended curve is rough. Searching 61 defects again, with three times the random moves, found a lower state at 7 of their 183 stable charges (4%).", "definitions": "Q is the mass-weighted distance along the straight line from the higher charge's minimum (x = 0) to the lower's (x = 1). A charge's relaxation energy is its energy at the other's structure above its own minimum. Its phonon energy is from the cell's curvature along Q about that minimum, and its Huang–Rhys factor counts the phonons in its relaxation. A barrier on the curves is the least classical energy at which the two states meet, with the carrier at its band's edge. Tunnelling or a crossing off the line can make a real activation energy far lower, and a repulsive centre's field adds to it. Marcus's is (released − λ)²/4λ, for the mean relaxation energy λ, where the two are within twofold. A capture is inverted if it releases more than the final charge's relaxation energy. Light's energies are vertical ones, between the level and that band's edge. They're given where they lie in the gap and both charges keep the carrier on the defect, and don't show that it glows. A width is at half height, for a Gaussian. It takes one vibration along the line for all those in the cell, and so is narrower than they would give wherever soft and stiff ones both take part. A cross-section is for direct capture by many phonons alone, into one final structure, and is the coefficient over √(3kT/m), with the density-of-states mass. It leaves out capture through excited or hydrogen-like states, other vibrations, Auger capture and light, so a real one can be far larger. The carrier is taken to be in its band, though many oxides trap holes by themselves. A host's atom between the sites, with an empty site beside it, has sometimes just swung aside by about 1 Å, with its bonds whole. A small v is a vacancy.", "notes_with_values_in_HSE06_unless_they_name_another_method": ["In this host HSE06 traps a hole with no defect, about 0.35 eV from its band's edge. So a defect binds one only by as much as its level is deeper than that.", "Some of these results are doubtful; see the notes after them."], "band_gap_eV": {"HSE06": 5.62, "DD-r²SCAN": 6.33, "HISS": 6.49, "r²SCAN": 4.47}, "level_above_valence_band_eV": {"HSE06": 5.41, "DD-r²SCAN": 5.81, "HISS": 6.09, "r²SCAN": 4.57}, "distance_between_the_minima_u½Å": {"HSE06": 2.03, "DD-r²SCAN": 1.95, "HISS": 1.71, "r²SCAN": 1.71}, "longest_move_of_an_atom_Å": {"HSE06": 0.2, "DD-r²SCAN": 0.19, "HISS": 0.16, "r²SCAN": 0.16}, "part_of_each_relaxation_energy_from_ions_beyond_the_cell_eV": 0.29, "states": [{"charge": 0, "net_spin_μB": 0, "structure_in_HSE06": "One Al lies 0.37 Å from a 7-fold site of Hf, with 5 O at 1.89 to 1.99 Å and 1 F at 1.99 Å. One F lies 0.31 Å from a 3-fold site of O, with 1 Al at 1.99 Å, 1 Hf at 2.41 Å, 1 Zr at 2.44 Å and 9 O at 2.53 to 2.99 Å. Those two atoms are 1.99 Å apart. Only an atom's twelve nearest neighbours are counted, and others may be as near as the last.", "relaxation_energy_eV": {"HSE06": 1.03, "DD-r²SCAN": 1.07, "HISS": 1.08, "r²SCAN": 0.79}, "phonon_energy_meV": {"HSE06": 39, "DD-r²SCAN": 42, "HISS": 48, "r²SCAN": 38}, "Huang_Rhys_factor": {"HSE06": 23.0, "DD-r²SCAN": 22.0, "HISS": 20.0, "r²SCAN": 17.0}}, {"charge": -1, "net_spin_μB": 1, "structure_in_HSE06": "One Al lies 0.37 Å from a 7-fold site of Hf, with 5 O at 1.89 to 2.00 Å and 1 F at 1.93 Å. One F lies 0.38 Å from a 3-fold site of O, with 1 Al at 1.93 Å, 1 Hf at 2.40 Å, 9 O at 2.54 to 3.08 Å and 1 Zr at 2.56 Å. Those two atoms are 1.93 Å apart. Only an atom's twelve nearest neighbours are counted, and others may be as near as the last.", "relaxation_is_a_rough_one_from_an_extended_curve_in": "HSE06, DD-r²SCAN, HISS and r²SCAN", "relaxation_energy_eV": {"HSE06": 0.82, "DD-r²SCAN": 0.91, "HISS": 0.91, "r²SCAN": 0.61}, "phonon_energy_meV": {"HSE06": 35, "DD-r²SCAN": 38, "HISS": 46, "r²SCAN": 25}, "Huang_Rhys_factor": {"HSE06": 19.0, "DD-r²SCAN": 20.0, "HISS": 17.0, "r²SCAN": 17.0}}], "electron_capture": {"reaction": "Al_Hf–F_O(0) + e⁻ → Al_Hf–F_O(-1)", "centre": "neutral", "energy_released_eV": {"HSE06": 0.21, "DD-r²SCAN": 0.53, "HISS": 0.41, "r²SCAN": -0.1}, "barrier_rests_on_an_extended_curve_in": "HSE06, DD-r²SCAN and r²SCAN", "barrier_on_the_curves_eV": {"DD-r²SCAN": 0.04, "HISS": 0.08}, "Marcus's_barrier_eV": {"HSE06": 0.14, "DD-r²SCAN": 0.05, "HISS": 0.09, "r²SCAN": 0.23}, "absorbed_light_that_frees_the_carrier_eV": {"HSE06": 1.23, "DD-r²SCAN": 1.59, "HISS": 1.48, "r²SCAN": 0.69}, "direct_multiphonon_cross_section_at_300_K_cm²": {"HSE06": 3.3e-16, "DD-r²SCAN": 6.6e-15, "HISS": 1.3e-15, "r²SCAN": 4.4e-18}, "its_range_among_the_hybrids_in_decades": 1.3, "in_HSE06": {"coupling_eV_per_u½Å": 0.053, "coupling_taken_at": "Al_Hf–F_O(-1)", "Sommerfeld_factor_at_300_K": 1.0, "coefficient_at_300_K_cm³_per_s": 2.9e-09, "cross_section_cm²": {"150 K": 9.8e-17, "450 K": 6.8e-16}, "its_activation_energy_near_300_K_eV": 0.05}}, "hole_capture": {"reaction": "Al_Hf–F_O(-1) + h⁺ → Al_Hf–F_O(0)", "centre": "attractive", "energy_released_eV": {"HSE06": 5.41, "DD-r²SCAN": 5.81, "HISS": 6.09, "r²SCAN": 4.57}, "barrier_on_the_curves_eV": {"HSE06": "over 2.5", "DD-r²SCAN": "over 2.5", "HISS": "over 2.5", "r²SCAN": "over 2.5"}, "Marcus's_barrier_eV": {"HSE06": "over 2.5", "DD-r²SCAN": "over 2.5", "HISS": "over 2.5", "r²SCAN": "over 2.5"}, "emitted_light_eV": {"HSE06": 4.38, "DD-r²SCAN": 4.74, "HISS": 5.01, "r²SCAN": 3.78}, "its_width_at_0_K_eV": {"HSE06": 0.56, "DD-r²SCAN": 0.57, "HISS": 0.59, "r²SCAN": 0.54}, "doubts_on_the_cross_section": "In HSE06 the capture releases over three times its relaxation energy, where one vibration gives far too little, and other routes usually take over. An attractive centre often captures much faster through its hydrogen-like states.", "direct_multiphonon_cross_section_at_300_K_cm²": {"HSE06": "under 1e-24", "DD-r²SCAN": "under 1e-24", "HISS": "under 1e-24", "r²SCAN": "under 1e-24"}, "in_HSE06": {"coupling_eV_per_u½Å": 0.0067, "coupling_taken_at": "Al_Hf–F_O(-1)", "Sommerfeld_factor_at_300_K": 9.0}}, "agreement_between_methods": {"the_level_lies": {"in the gap's upper half": "HSE06, DD-r²SCAN and HISS", "outside the gap": "r²SCAN"}, "the_lower_barrier_on_the_curves_is": {"the electron's": "HSE06, DD-r²SCAN, HISS and r²SCAN"}, "the_electron's_capture_is": {"not inverted": "HSE06, DD-r²SCAN, HISS and r²SCAN"}, "the_hole's_capture_is": {"inverted": "HSE06, DD-r²SCAN, HISS and r²SCAN"}, "range_of_λ_among_the_hybrids_as_percent_of_its_mean": 7}, "atoms_in_HSE06": {"orbital_that_takes_the_carrier": "By Löwdin's projections at x = 0.5 and one k-point, which can make like atoms differ, it has 49% on Zr1 (mostly d) and 7% on Hf2 (mostly d), and 14% on the half of the atoms that is furthest from the defect.", "bonds_and_near_distances_that_change_most_Å_from_0_to_-1": ["Zr2–O10 2.286 → 2.128", "Zr1–F1 2.443 → 2.557", "Zr1–O10 2.087 → 2.178", "O8–Zr1 2.100 → 2.183", "O9–Hf2 2.259 → 2.326", "Al1–F1 1.992 → 1.930"], "columns": "atom | place at x = 0, in Å from the defect's middle | move to x = 1, in Å | moments at x = 0 and 1, in μB | Bader charges likewise", "nearest_atoms": ["Al1 | 0.55 -0.71 0.44 | -0.01 0.01 0.00 | 0.00 0.00 | 2.60 2.60", "F1 | -0.55 0.71 -0.44 | -0.02 -0.06 0.04 | 0.00 0.01 | -0.88 -0.89", "O1 | 0.80 0.32 2.00 | 0.00 0.00 0.02 | 0.00 0.00 | -1.45 -1.45", "O2 | 1.58 -1.98 1.48 | 0.00 0.01 -0.01 | 0.00 0.00 | -1.45 -1.45", "O3 | 1.96 0.31 -0.44 | 0.00 0.01 0.00 | 0.00 0.00 | -1.45 -1.45", "O4 | -0.96 -1.64 1.30 | 0.00 0.00 0.01 | 0.00 0.00 | -1.46 -1.46", "O5 | 1.19 -1.95 -0.97 | -0.01 0.00 0.00 | 0.00 0.00 | -1.47 -1.47", "Hf1 | -2.45 2.01 0.26 | 0.01 0.00 0.00 | 0.00 0.00 | 2.78 2.77", "Zr1 | -0.02 2.04 -2.42 | -0.03 0.01 -0.05 | 0.00 0.51 | 2.74 2.36", "O6 | -1.32 3.19 -1.05 | 0.00 0.02 0.02 | 0.00 0.01 | -1.40 -1.40", "O7 | -3.23 0.34 -0.54 | 0.00 0.00 0.00 | 0.00 0.00 | -1.38 -1.38", "O8 | 1.29 2.98 -1.07 | 0.05 0.03 -0.01 | 0.00 0.01 | -1.39 -1.40", "O9 | -3.94 3.01 -6.13 | 0.01 0.01 -0.01 | 0.00 0.00 | -1.39 -1.39", "O10 | -1.08 3.39 -3.61 | -0.10 0.16 0.05 | 0.00 0.05 | -1.38 -1.42", "Zr2 | -2.69 4.37 -2.31 | -0.01 0.00 0.00 | 0.00 0.03 | 2.74 2.73", "Hf2 | -2.36 2.00 -4.87 | 0.06 0.00 0.04 | 0.00 0.10 | 2.78 2.73", "O11 | -0.62 0.99 -5.60 | -0.04 -0.09 -0.13 | 0.00 0.03 | -1.38 -1.39", "O12 | -1.83 6.05 -3.08 | -0.03 0.07 0.04 | 0.00 0.00 | -1.37 -1.37"]}, "curves_in_HSE06": {"columns": "x | Q in u½Å | the cell's energy in eV above its own minimum, of Al_Hf–F_O(0) | of Al_Hf–F_O(-1). Brackets mark a point that the curve leaves out, as one charge's electrons are changing their state there or before it, and a dash one that wasn't obtained.", "points": ["-1.84 | -3.74 | 2.608 | (2.741)", "-1.36 | -2.76 | 1.405 | (1.570)", "-0.89 | -1.82 | 0.603 | (0.795)", "-0.43 | -0.88 | 0.141 | (0.355)", "0.00 | 0.00 | 0.000 | (0.223)", "0.25 | 0.51 | 0.046 | (0.222)", "0.50 | 1.02 | 0.186 | 0.129", "0.75 | 1.52 | 0.417 | 0.036", "1.00 | 2.03 | 0.742 | 0.000", "1.51 | 3.06 | 1.692 | 0.169", "1.95 | 3.95 | 2.827 | 0.616", "2.40 | 4.88 | 4.332 | 1.411", "2.88 | 5.84 | 6.232 | 2.611"]}, "host_crystal": {"primitive_cell_Å": ["0.0000 5.0511 0.0000", "-0.0077 0.0000 5.0781", "5.2654 0.0000 -0.0080"], "supercell_matrix": [[-2, 1, -1], [1, -2, -1], [-1, -2, 1]], "nearest_image_Å": 12.5, "means_over_directions_in_r²SCAN": {"optical_permittivity": 4.88, "static_permittivity": 23.6, "mean_longitudinal_optical_phonon_meV": 83}, "masses_of_one_band_and_valley_in_HSE06": {"electron": {"density_of_states": 1.8, "harmonic_mean": 1.8}, "hole": {"density_of_states": 2.5, "harmonic_mean": 1.7}}}, "notes_on_the_results": {"notes_with_values_in_HSE06_unless_they_name_another_method": ["In r²SCAN the level lies outside the gap, so one of the two charges would give up its carrier to a band.", "With no defect, this host traps electrons in HSE06, and this level is little deeper than that, if at all. "]}, "run_times": ["HSE06 relaxation and search for lower electronic states in our DFT code, 3 runs (144 atoms): 32 to 37 s each on one H100.", "HSE06 in our DFT code: both charges' relaxations, the points of both curves, and the searches for lower electronic states (144 atoms): 216 s on one H100.", "HSE06 relaxation of the perfect supercell, and band edges in the primitive cell, in our DFT code (144 atoms): 24 s on one H200.", "HSE06 electron–phonon couplings with the band edges in our DFT code (144 atoms): 111 s on one H100.", "DD-r²SCAN in our DFT code: both charges' relaxations, the points of both curves, and the searches for lower electronic states (144 atoms): 286 s on one H100.", "DD-r²SCAN relaxation of the perfect supercell, and band edges in the primitive cell, in our DFT code (144 atoms): 31 s on one H200.", "HISS in our DFT code: both charges' relaxations, the points of both curves, and the searches for lower electronic states (144 atoms): 447 s on one H100.", "HISS relaxation of the perfect supercell, and band edges in the primitive cell, in our DFT code (144 atoms): 34 s on one H200.", "r²SCAN in our DFT code: both charges' relaxations, the points of both curves, and the searches for lower electronic states (144 atoms): 1,041 s on 32 vCPUs (Intel Xeon 6975P-C).", "r²SCAN relaxation of the perfect supercell, and band edges in the primitive cell, in our DFT code (144 atoms): 30 s on 32 vCPUs (AMD EPYC)."]}